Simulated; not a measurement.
{"formula": "YSc2Ni2", "space_group": "P4/mbm", "property": "optical response and colour of a metal", "method": {"name": "r²SCAN", "program": "dft", "known_error": "In our tests on 21 metals, its reflectance near 633 nm missed the measured one by 4 percentage points in the median, but by 19 to 28 in copper, TiN and AuAl₂, and in an earlier test by 38 in VN."}, "notes": ["The spectrum is that of independent particles, without local fields or spin–orbit coupling. The free electrons' damping isn't calculated, but taken as 0.1 eV. The transitions between bands are smeared by 0.1 eV, and their lifetimes, which would smooth peaks and dips, are left out.", "A reflectance is a flat surface's at normal incidence, and the colour is that of its mirror reflection in daylight. They and ε are means over polarisations. The film is free-standing and has that mean ε, and the sunlight is AM1.5G. The sphere is far smaller than the wavelength, and a value for a range is a mean over photon energy.", "The lowest plasmon is taken as the first energy at which ε₁ rises through zero with an ε₂ under 2, or under 5 if that zero is sharp. The strongest peak of energy loss can lie far higher. Over 8 eV ε₁ often grazes zero, so the plasmon can be many eV wide, and another zero could have counted. Its energy hasn't been tested against measurement."], "values": {"unscreened_plasma_energy_of_free_electrons_eV": 2.62, "least_unscreened_plasma_energy_over_polarisations_eV": 2.2, "polarisation_of_plasmon_and_onset": "along c", "lowest_plasmon_eV": 12.32, "interband_onset_eV": null, "reflectance_percent": {"450 nm": 56, "550 nm": 54, "633 nm": 59, "650 nm": 59}, "permittivity_at_633_nm": {"ε1": -5.4, "ε2": 20}, "interband_ε2": {"0.5 eV": 88, "0.75 eV": 41, "1 eV": 34, "1.25 eV": 30, "1.5 eV": 31, "2 eV": 18, "3 eV": 12, "5 eV": 5.9}, "plasmonic_quality_−ε1/ε2_at_633_nm": 0.27, "colour_CIELAB": {"L*": 79, "a*": 3, "b*": 0, "C*": 3}, "sunlight_absorbed_by_an_opaque_piece_percent": 40, "daylight_through_a_10_nm_film_percent": 25, "width_of_hyperbolic_range_eV": 0.0, "absorption_of_a_small_sphere_in_water_um2_per_um3": {"400 to 700 nm": 17, "700 to 1350 nm": 4.9}, "mean_interband_ε2_from_800_to_2500_nm": 40}, "structure": {"cell": {"a": 7.18, "c": 3.711}, "sites": [["Y", "2a", 0, 0, 0], ["Sc", "4h", 0.1564, 0.6564, 0.5], ["Ni", "4g", 0.3752, 0.8752, 0]], "relaxed_in": "r²SCAN", "starting_structure": "a calculated one from the Alexandria database"}, "ground_state": {"method": "r²SCAN", "program": "dft", "energy_above_hull_meV_per_atom": 109, "magnetic_order": "none"}, "notes_on_the_results": {"notes": ["The free electrons' plasma energy is 2.62 eV (2.2 across c and 3.3 along c). The plasmon is given for light polarised along c, where the crystal conducts best. With the transitions between bands, the lowest plasmon lies at 12.32 eV, where that polarisation's ε₁ rises through zero and ε₂, with the free electrons' part, is 0.80.", "For light polarised along c, the ε₂ of the transitions between bands is already over 1 at 0.3 eV, the lowest energy that is looked at, so no onset is given. A clear window, in which it stays under 1 just above the plasmon, is looked for only where the plasmon lies under 5 eV.", "At 633 nm, depending on the polarisation, it reflects 61% across c and 56% along c, a contrast of 5 points.", "The absorption of a small sphere of it in water has no strong, clear peak between 0.5 and 5 eV, but rises to 87 μm² per μm³ by 5 eV. The sphere's plasmon needs ε₁ near −3.5 and a small ε₂.", "From 1.05 eV to 1.50 eV, ε₁ is negative for one polarisation and positive for another. But to count as hyperbolic it has to be larger in size than ε₂ in both, and no such range is 0.05 eV wide. Within that stretch it comes nearest at 1.32 eV, where ε is 6.6 + 31i across c and −10 + 31i along c."]}, "run_times": {"this_property": ["r²SCAN single point with independent-particle optics (10 atoms, 300 k-points, 150-point k-mesh for the optics, 178 bands, k·p interpolation between the k-points): 1.7 min on 4 vCPUs (Intel Xeon)."]}}